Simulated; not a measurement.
{"film": "amorphous InGaZnO₄", "defect": "an oxygen vacancy", "method": "Plane-wave PAW DFT in VASP 6.6.1, with the potentials In_d, Ga_d_GW, Zn, O and H, at 450 eV, in a periodic amorphous cell of about 72 metal atoms, made self-consistent at the one k-point (¼, ¼, ¼). Each run begins with a rough one in PBEsol, which in a charged cell gives a BRMIX warning, as it starts from neutral atoms. Every run is a single point at a structure that r²SCAN relaxed in our DFT code, in a cell that a learned potential had quenched. A defect's structure is a minimum from a search about one site. It needn't be the lowest there, nor its charge the stable one. The cell has one defect for about 100 O, and a uniform background cancels any charge. Its O are matched to the perfect film's by the least movement, which also names any vacant site, and a distance from the defect is from the nearest of that site and its H. r²SCAN and LAK are meta-GGAs, and HSE06 is a screened hybrid. A hyperfine coupling, as ESR or ENDOR sees it, is between the cell's one unpaired electron and a nucleus, with the atoms at rest, scalar relativity and no spin–orbit coupling. It has an isotropic (Fermi contact) part and a dipolar one, and its principal values include both. The core's polarisation is included for O, and left out for the metals. The nuclear g-factors are 5.586 for ¹H, −0.758 for ¹⁷O, 1.231 for ¹¹⁵In, 1.344 for ⁶⁹Ga and 0.350 for ⁶⁷Zn, from PySCF's table. An atom's spin is that within its own sphere, so the atoms' spins add up to less than one, and H's small sphere holds only about 37% of a neutral H atom's. The spread is the share of the atoms over which the spin lies, by the participation ratio of their spins' sizes. The pattern's standard deviation is that in field of all the ESR lines together, resolved splittings included, from the couplings of all the cell's In, Ga and H, taken as those isotopes, over all directions, at a g of 2 and in a much greater field. It isn't one line's width, and where one nucleus gives most of it, ESR may see separate lines. In, Ga and Zn count as bonded to O within 2.65, 2.35 and 2.5 Å, and to H within 2.45, 2.2 and 2.25, and H to O within 1.3.", "film's_making": "The film is modelled by 8 cubic, periodic and stoichiometric cells of 168 atoms, with no surface and no hydrogen of their own. A learned potential cooled each from a melt, at 10 K/ps from 1,900 to 700 K, at no pressure. r²SCAN relaxed the cells to zero pressure, though a cube keeps a shear stress of about 1 GPa, and aged them: it put a vacancy (neutral, and +2) or a proton at each O, or a hydride beside each metal atom, relaxed, undid that and relaxed again, and kept any form that was over 0.04 eV lower with no O–O or metal–metal bond. A wider search can still find lower ones. A sputtered or ALD film isn't made so, and its structure may differ.", "known_errors": "Such a form is almost never the stable one, and many sites have none. Of about 2,100, 99% lay over the mean of the two neighbouring charges in HSE06, and a neutral H atom by 1.7 to 3.2 eV. In eight small radicals in r²SCAN, each element's largest principal values were on average within 3% of those of PySCF with all electrons. In another, whose spin lies in a p orbital of O, r²SCAN's isotropic part there was 50% too large, and HSE06's 4%. At a Zn with spin in its d shell, the core's term that is left out can exceed the isotropic coupling. In six defects' cells in r²SCAN, four k-points moved the largest isotropic coupling by at most 3%, though in three the gap closed, so a larger cell, which wasn't tried, might not hold the electron so. LAK's and HSE06's values are at r²SCAN's structure, and would differ at their own. No second code has repeated a film.", "lab_check": "Against the largest principal values at ten nuclei, of interstitial Zn in ZnSe, H in CaF₂, muonium in MgO and the radicals ZnH, GaO and InO, HSE06's median miss was 5%, with eight within 30%, which passes our bars of 15% and three quarters. r²SCAN's was 5%, and LAK's 6%. But the only Ga and In among them, in GaO and InO, were 46 and 68% too small in HSE06, 30 and 44% in r²SCAN, and 10 and 12% in LAK. We found no measured coupling of a vacancy, or in a film.", "series": "Hyperfine couplings: oxygen vacancies in amorphous InGaZnO₄", "cell": {"name": "cell 3, site 119", "atoms_with_no_defect": "In24 Ga24 Zn24 O96", "side_Å": 12.92, "film's_density_g/cm³": 5.84}, "charge": "+1", "metals_about_the_vacant_site_in_the_perfect_film": "InGaZn2", "atoms_within_4_Å_of_the_defect_or_described_below,_by_their_numbers_in_this_cell,_xyz_in_Å": "the vacant site: 0.00 0.00 0.00; Ga 26: -1.79 -0.40 0.45; Zn 71: 0.71 0.87 1.90; O 152: 0.46 -0.15 -2.19; Zn 55: 0.66 -1.84 -1.30; In 18: 0.96 1.74 -1.41; O 98: 1.68 1.75 0.50; O 151: -2.18 -1.55 -0.87; O 117: 0.56 -2.88 0.30; O 155: 0.72 -0.81 2.83; O 122: -2.83 1.13 0.48; O 161: -2.07 -1.19 2.15; Zn 70: -1.51 -0.98 -2.73; O 142: -0.86 2.98 -1.11; In 14: -0.27 -2.52 2.16; Ga 41: -2.51 2.04 -1.15; O 95: 2.84 -1.69 -1.36; O 145: -2.42 0.86 -2.56; O 139: 3.34 -0.87 1.58; O 149: -0.40 1.63 3.51; O 88: -0.46 -2.80 -2.75; In 1: -4.51 0.92 1.83; In 11: 1.13 -1.38 4.83", "about_this_form": ["A wider search in r²SCAN has since found a lower form at this site and charge.", "In r²SCAN this form's highest filled level lies over the conduction edge or within 0.6 eV of it, so in a larger cell the band may take its electrons."], "electrons": "one more than O²⁻, OH⁻, H⁻ and H₂ need", "energy_over_the_mean_of_the_two_neighbouring_charges'_forms_in_HSE06_in_dft,_which_is_positive_if_this_form_is_never_the_stable_one_eV": 0.9, "spin's_spread": {"r²SCAN": 0.049, "LAK": 0.046, "HSE06": 0.039}, "atom_with_the_most_spin_in_its_sphere": {"r²SCAN": "Ga 26", "LAK": "Ga 26", "HSE06": "Ga 26"}, "nuclei,_which_are_any_H_and_the_atoms_with_the_most_spin_or_contact_density": [{"nucleus": "⁶⁹Ga of atom 26", "neighbours": "O at 1.79, 1.85 and 1.90 Å; nearest metal Ga at 3.00 Å", "from_the_defect_Å": 1.89, "in_the_perfect_film": "O at 1.79, 1.86, 1.86 and 1.90 Å; nearest metal Ga at 2.95 Å", "moved_from_there_Å": 0.1, "spin_in_s,_p_and_d": {"r²SCAN": "0.082 0.097 0.008", "LAK": "0.088 0.099 0.007", "HSE06": "0.088 0.102 0.011"}, "isotropic_coupling_MHz": {"r²SCAN": 1579, "LAK": 1698, "HSE06": 1665}, "principal_values_MHz": {"r²SCAN": [1515, 1517, 1706], "LAK": [1627, 1629, 1837], "HSE06": [1596, 1599, 1801]}}, {"nucleus": "¹⁷O of atom 122", "neighbours_(and_how_many_O_each_metal_has)": "Ga at 1.85 Å (3 O), Ga at 1.89 Å (4 O), In at 2.16 Å (5 O)", "from_the_defect_Å": 3.09, "in_the_perfect_film": "Ga at 1.86 Å (4 O), Ga at 1.90 Å (4 O), In at 2.16 Å (5 O)", "moved_from_there_Å": 0.07, "spin_in_s,_p_and_d": {"r²SCAN": "0.007 0.042 0.000", "LAK": "0.007 0.048 0.000", "HSE06": "0.007 0.042 0.000"}, "isotropic_coupling_MHz": {"r²SCAN": -63.7, "LAK": -64.9, "HSE06": -66.0}, "principal_values_MHz": {"r²SCAN": [-54.8, -54.9, -81.5], "LAK": [-55.6, -55.8, -83.4], "HSE06": [-56.6, -57.0, -84.4]}}, {"nucleus": "¹⁷O of atom 151", "neighbours_(and_how_many_O_each_metal_has)": "Ga at 1.79 Å (3 O), Zn at 1.93 Å (5 O), Zn at 2.06 Å (6 O)", "from_the_defect_Å": 2.81, "in_the_perfect_film": "Ga at 1.79 Å (4 O), Zn at 1.90 Å (5 O), Zn at 2.05 Å (5 O)", "moved_from_there_Å": 0.13, "spin_in_s,_p_and_d": {"r²SCAN": "0.004 0.043 0.000", "LAK": "0.005 0.046 0.000", "HSE06": "0.005 0.044 0.000"}, "isotropic_coupling_MHz": {"r²SCAN": -40.1, "LAK": -42.2, "HSE06": -41.6}, "principal_values_MHz": {"r²SCAN": [-30.8, -31.0, -58.3], "LAK": [-33.0, -33.3, -60.3], "HSE06": [-31.9, -32.4, -60.6]}}, {"nucleus": "⁶⁷Zn of atom 71", "neighbours": "O at 1.92, 1.92, 2.09 and 2.32 Å; nearest metal Zn at 2.83 Å", "from_the_defect_Å": 2.21, "in_the_perfect_film": "O at 1.96, 2.03, 2.05, 2.14 and 2.30 Å; nearest metal Zn at 2.68 Å", "moved_from_there_Å": 0.93, "spin_in_s,_p_and_d": {"r²SCAN": "0.007 0.012 0.014", "LAK": "0.005 0.011 0.016", "HSE06": "0.008 0.013 0.012"}, "isotropic_coupling_MHz": {"r²SCAN": 29.3, "LAK": 18.9, "HSE06": 34.1}, "principal_values_MHz": {"r²SCAN": [23.8, 27.8, 36.1], "LAK": [12.9, 17.3, 26.6], "HSE06": [28.7, 32.2, 41.2]}}, {"nucleus": "¹¹⁵In of atom 1", "neighbours": "O at 2.11, 2.14, 2.16, 2.20 and 2.27 Å; nearest metal In at 3.22 Å", "from_the_defect_Å": 4.95, "in_the_perfect_film": "O at 2.10, 2.14, 2.16, 2.20 and 2.27 Å; nearest metal In at 3.22 Å", "moved_from_there_Å": 0.05, "spin_in_s,_p_and_d": {"r²SCAN": "0.007 0.002 0.000", "LAK": "0.006 0.002 0.000", "HSE06": "0.006 0.002 0.000"}, "isotropic_coupling_MHz": {"r²SCAN": 214, "LAK": 170, "HSE06": 182}, "principal_values_MHz": {"r²SCAN": [212, 212, 219], "LAK": [167, 167, 176], "HSE06": [179, 179, 188]}}, {"nucleus": "¹¹⁵In of atom 11", "neighbours": "O at 2.10, 2.12, 2.15, 2.23, 2.30 and 2.32 Å; nearest metal In at 2.96 Å", "from_the_defect_Å": 5.15, "in_the_perfect_film": "O at 2.11, 2.13, 2.15, 2.21, 2.29 and 2.32 Å; nearest metal In at 2.95 Å", "moved_from_there_Å": 0.03, "spin_in_s,_p_and_d": {"r²SCAN": "0.004 0.002 0.001", "LAK": "0.004 0.002 0.001", "HSE06": "0.004 0.002 0.001"}, "isotropic_coupling_MHz": {"r²SCAN": 126, "LAK": 106, "HSE06": 110}, "principal_values_MHz": {"r²SCAN": [124, 124, 131], "LAK": [103, 103, 111], "HSE06": [108, 108, 115]}}], "ESR_pattern's_standard_deviation_mT": {"whole": {"r²SCAN": 69.6, "LAK": 71.7, "HSE06": 70.8}, "without_the_nucleus_that_adds_most": {"r²SCAN": 29.2, "LAK": 22.8, "HSE06": 23.9}}, "run_times": ["r²SCAN single point with spin, and hyperfine couplings, in VASP (167 atoms): 1,479 s on 16 vCPUs (Intel Xeon).", "LAK single point with spin, and hyperfine couplings, in VASP (167 atoms): 2,240 s on 16 vCPUs (Intel Xeon).", "HSE06 single point with spin, and hyperfine couplings, in VASP (167 atoms): 3,347 s on 32 vCPUs (AMD EPYC)."]}